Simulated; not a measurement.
{"formula": "RhPtBi4", "space_group": "P2_1/c", "property": "relaxed structure and formation energy", "method": {"name": "r²SCAN+rVV10", "program": "dft"}, "notes": ["A learned potential took the relaxation's first steps, and DFT finished it. No distortion of lower symmetry was looked for, except any that an order of spins or orbitals brings, so the crystal may be unstable against one.", "The hull is built from a list of measured and predicted phases of these elements, in the same method. Most of those were relaxed by a learned potential and then loosely by DFT, which in a few left the potential's cell as it was.", "In our tests the cohesive energies of 22 transition metals missed by 0.4 eV per atom on average, and a compound carries its elements' errors in proportion.", "Without spin–orbit coupling, which lowers free atoms of Tl, Pb, Bi and Po, the cohesive energy is too high.", "The states at the Fermi level are averaged over about 0.1 eV.", "A label such as Bi1 counts that element's sites, in the structure's order.", "The formation energy is relative to fcc Rh, fcc Pt and rhombohedral Bi.", "Our list of phases has no other structure of this formula, so none was compared."], "values": {"formation_energy_eV_per_atom": -0.203, "energy_above_hull_meV_per_atom": 51, "cohesive_energy_eV_per_atom": 3.89, "band_gap_eV": 0.0, "states_at_fermi_level_per_eV_per_atom": 0.65, "unenhanced_sommerfeld_coefficient_mJ_per_K2_per_mol_of_atoms": 1.54, "density_g_per_cm3": 12.63, "volume_Å3_per_atom": 24.84, "magnetic_order": "none", "formation_energy_with_spin_orbit_eV_per_atom": -0.147, "band_gap_with_spin_orbit_eV": 0.0, "states_at_fermi_level_with_spin_orbit_per_eV_per_atom": 0.61, "dimensions_of_bonding": 3, "is_polar": false, "nearest_neighbours_Å": {"Rh–Bi": 2.72, "Pt–Bi": 2.78}, "neighbours": {"Rh": "6 Bi (2 at 2.72 and 4 at 2.74 Å) [octahedron, angles 84 to 96°]", "Pt": "6 Bi (4 at 2.78 and 2 at 2.81 Å) [octahedron, angles 84 to 96°]", "Bi1": "2 Rh at 2.74 Å, 1 Pt at 2.81 Å and 1 Bi at 3.02 Å", "Bi2": "1 Rh at 2.72 Å, 2 Pt at 2.78 Å and 1 Bi at 3.01 Å"}, "lowest_mixture_of_other_formulas": [{"formula": "PtBi2", "space_group": "Pbca", "share_of_atoms": 0.5, "formation_energy_eV_per_atom": -0.274, "structure_is_from": "the Materials Project"}, {"formula": "RhBi2", "space_group": "P2_1/c", "share_of_atoms": 0.5, "formation_energy_eV_per_atom": -0.232, "structure_is_from": "the Materials Project"}], "energy_above_that_mixture_meV_per_atom": 51}, "structure": {"cell": {"a": 6.67, "b": 6.681, "c": 6.69, "beta": 90.17}, "sites": [["Rh", "2a", 0, 0, 0], ["Pt", "2d", 0.5, 0, 0.5], ["Bi", "4e", 0.1242, 0.1334, 0.6342], ["Bi", "4e", 0.3655, 0.6277, 0.6274]], "relaxed_in": "r²SCAN+rVV10", "before_relaxation": {"source": "a calculated one from the Alexandria database", "space_group": "P2_1/c", "cell": {"a": 6.756, "b": 6.769, "c": 6.778, "beta": 90.59}, "sites": [["Rh", "2a", 0, 0, 0], ["Pt", "2d", 0.5, 0, 0.5], ["Bi", "4e", 0.1251, 0.1339, 0.6365], ["Bi", "4e", 0.3644, 0.6295, 0.627]]}}, "notes_on_the_results": {"notes": ["The values with spin–orbit coupling rest on a further run, with no atom moved. All the others leave it out. In our tests on four compounds of Pb, formation energies lay 0.12 eV per atom below measured enthalpies on average without the coupling, and 0.03 below with it. The coupling's change in the states at the Fermi level is only rough, above all near a band's edge, since its tetrahedra aren't corrected for the bands' curvature.", "No lower state came from starting with parallel spins."], "on_the_method": {"known_error": "On compounds with a large volume per atom in our tests, it missed measured formation enthalpies by 0.06 eV per atom and volumes by 1.7% on average. Its competing phases and elements may have used any of our builds. Put on one zero, their energies agreed within 0.13 meV per atom in nine of ten, but about one magnetic run in fifty ended in another state."}}, "run_times": {"relaxation_and_ground_state": ["The learned potential PET-MAD, first guess at the structure, which DFT may not use (12 atoms): 13 s on 4 vCPUs (AMD EPYC).", "r²SCAN+rVV10 single point (12 atoms, 36 k-points, spin-polarised): 34 s on 4 vCPUs (Intel Xeon).", "r²SCAN+rVV10 single point, 4 runs (12 atoms): from 5 s (108 k-points, light settings) to 19 s (288 k-points) on 16 vCPUs, summing to 52 s.", "r²SCAN+rVV10 relaxation (12 atoms, 128 k-points, 5 steps): 10 s on 16 vCPUs (AMD EPYC).", "r²SCAN+rVV10 single point with band energies (12 atoms, 150 k-points, bands at 236 k-points): 13 s on 16 vCPUs (AMD EPYC).", "r²SCAN+rVV10 single point with density of states (12 atoms, 54 k-points, 432-point k-mesh for the density of states): 12 s on 16 vCPUs (Intel Xeon).", "r²SCAN+rVV10+SOC single point with density of states (12 atoms, 54 k-points, 432-point k-mesh for the density of states): 32 s on 16 vCPUs (AMD EPYC).", "Together these used 35 vCPU-minutes."]}}